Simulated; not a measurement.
{"formula": "C12H20N2O2", "space_group": "P-1", "property": "electric field gradients and quadrupole couplings", "method": {"name": "r²SCAN+rVV10", "program": "dft", "known_error": "In our tests on 74 crystals, 83 quadrupole couplings of various elements lay typically 10% from the measured ones, and within 25% four times in five, though small ones can be far off."}, "notes": ["The gradients are for atoms at rest. Vzz is the tensor's principal value of largest size. A coupling is the size of eQVzz/h, for the isotope's tabulated quadrupole moment Q (Stone, IAEA, INDC(NDS)-0833, 2021). A site's number counts its element's sites in the structure's order.", "Our tests had no ²H, and no ¹⁴N in a molecule. Where water or a CH₃, NH₃ or NH₄ group turns, a measured coupling is an average, and can be far smaller.", "The remaining notes are on the crystal's structure and ground state.", "In a crystal of molecules, the gap in r²SCAN+rVV10 was typically 35 to 45% narrower than by G₀W₀ in our tests."], "caution": "Some of these results are doubtful; see the notes after them.", "values": {"sites": {"C1": {"Vzz_1e21_V_per_m2": -0.59, "asymmetry": 0.65}, "C2": {"Vzz_1e21_V_per_m2": 0.55, "asymmetry": 0.98}, "C3": {"Vzz_1e21_V_per_m2": -3.33, "asymmetry": 0.94}, "C4": {"Vzz_1e21_V_per_m2": 0.39, "asymmetry": 0.26}, "C5": {"Vzz_1e21_V_per_m2": 3.13, "asymmetry": 0.17}, "C6": {"Vzz_1e21_V_per_m2": 0.35, "asymmetry": 0.19}, "C7": {"Vzz_1e21_V_per_m2": 3.3, "asymmetry": 0.24}, "C8": {"Vzz_1e21_V_per_m2": -0.58, "asymmetry": 0.89}, "C9": {"Vzz_1e21_V_per_m2": 3.53, "asymmetry": 0.37}, "C10": {"Vzz_1e21_V_per_m2": 2.69, "asymmetry": 0.95}, "C11": {"Vzz_1e21_V_per_m2": -0.66, "asymmetry": 0.75}, "C12": {"Vzz_1e21_V_per_m2": 0.48, "asymmetry": 0.89}, "H1": {"Vzz_1e21_V_per_m2": 2.66, "asymmetry": 0.01, "isotope": "2H", "quadrupole_coupling_size_MHz": 0.184, "highest_NQR_line_MHz": 0.139}, "H2": {"Vzz_1e21_V_per_m2": 2.8, "asymmetry": 0.03, "isotope": "2H", "quadrupole_coupling_size_MHz": 0.194, "highest_NQR_line_MHz": 0.147}, "H3": {"Vzz_1e21_V_per_m2": 2.72, "asymmetry": 0.03, "isotope": "2H", "quadrupole_coupling_size_MHz": 0.188, "highest_NQR_line_MHz": 0.143}, "H4": {"Vzz_1e21_V_per_m2": 3.15, "asymmetry": 0.19, "isotope": "2H", "quadrupole_coupling_size_MHz": 0.218, "highest_NQR_line_MHz": 0.174}, "H5": {"Vzz_1e21_V_per_m2": 2.71, "asymmetry": 0.06, "isotope": "2H", "quadrupole_coupling_size_MHz": 0.187, "highest_NQR_line_MHz": 0.143}, "H6": {"Vzz_1e21_V_per_m2": 2.8, "asymmetry": 0.03, "isotope": "2H", "quadrupole_coupling_size_MHz": 0.194, "highest_NQR_line_MHz": 0.146}, "H7": {"Vzz_1e21_V_per_m2": 2.69, "asymmetry": 0.04, "isotope": "2H", "quadrupole_coupling_size_MHz": 0.186, "highest_NQR_line_MHz": 0.141}, "H8": {"Vzz_1e21_V_per_m2": 2.73, "asymmetry": 0.03, "isotope": "2H", "quadrupole_coupling_size_MHz": 0.189, "highest_NQR_line_MHz": 0.143}, "H9": {"Vzz_1e21_V_per_m2": 2.64, "asymmetry": 0.06, "isotope": "2H", "quadrupole_coupling_size_MHz": 0.182, "highest_NQR_line_MHz": 0.139}, "H10": {"Vzz_1e21_V_per_m2": 2.83, "asymmetry": 0.02, "isotope": "2H", "quadrupole_coupling_size_MHz": 0.196, "highest_NQR_line_MHz": 0.148}, "H11": {"Vzz_1e21_V_per_m2": 2.83, "asymmetry": 0.02, "isotope": "2H", "quadrupole_coupling_size_MHz": 0.196, "highest_NQR_line_MHz": 0.148}, "H12": {"Vzz_1e21_V_per_m2": 2.8, "asymmetry": 0.11, "isotope": "2H", "quadrupole_coupling_size_MHz": 0.193, "highest_NQR_line_MHz": 0.15}, "H13": {"Vzz_1e21_V_per_m2": 2.73, "asymmetry": 0.02, "isotope": "2H", "quadrupole_coupling_size_MHz": 0.188, "highest_NQR_line_MHz": 0.142}, "H14": {"Vzz_1e21_V_per_m2": 2.72, "asymmetry": 0.07, "isotope": "2H", "quadrupole_coupling_size_MHz": 0.188, "highest_NQR_line_MHz": 0.144}, "H15": {"Vzz_1e21_V_per_m2": 2.82, "asymmetry": 0.02, "isotope": "2H", "quadrupole_coupling_size_MHz": 0.195, "highest_NQR_line_MHz": 0.147}, "H16": {"Vzz_1e21_V_per_m2": 2.73, "asymmetry": 0.03, "isotope": "2H", "quadrupole_coupling_size_MHz": 0.188, "highest_NQR_line_MHz": 0.143}, "H17": {"Vzz_1e21_V_per_m2": 2.81, "asymmetry": 0.03, "isotope": "2H", "quadrupole_coupling_size_MHz": 0.194, "highest_NQR_line_MHz": 0.147}, "H18": {"Vzz_1e21_V_per_m2": 2.66, "asymmetry": 0.03, "isotope": "2H", "quadrupole_coupling_size_MHz": 0.184, "highest_NQR_line_MHz": 0.139}, "H19": {"Vzz_1e21_V_per_m2": 2.66, "asymmetry": 0.07, "isotope": "2H", "quadrupole_coupling_size_MHz": 0.184, "highest_NQR_line_MHz": 0.141}, "H20": {"Vzz_1e21_V_per_m2": 2.73, "asymmetry": 0.03, "isotope": "2H", "quadrupole_coupling_size_MHz": 0.189, "highest_NQR_line_MHz": 0.143}, "O1": {"Vzz_1e21_V_per_m2": -14.9, "asymmetry": 0.07, "isotope": "17O", "quadrupole_coupling_size_MHz": 9.2, "highest_NQR_line_MHz": 2.76}, "O2": {"Vzz_1e21_V_per_m2": -15.0, "asymmetry": 0.15, "isotope": "17O", "quadrupole_coupling_size_MHz": 9.28, "highest_NQR_line_MHz": 2.77}, "N1": {"Vzz_1e21_V_per_m2": -6.92, "asymmetry": 0.33, "Vzz_axis": "at 88° to the line to its nearest atom, an H", "isotope": "14N", "quadrupole_coupling_size_MHz": 3.42, "highest_NQR_line_MHz": 2.84}, "N2": {"Vzz_1e21_V_per_m2": -7.41, "asymmetry": 0.18, "Vzz_axis": "at 88° to its shortest bond (to C)", "isotope": "14N", "quadrupole_coupling_size_MHz": 3.66, "highest_NQR_line_MHz": 2.91}}}, "structure": {"cell": {"a": 4.804, "b": 9.708, "c": 12.911, "alpha": 97.16, "beta": 92.05, "gamma": 102.58}, "sites": [["C", "2i", 0.0122, 0.0885, 0.1762], ["C", "2i", 0.0228, 0.7932, 0.7396], ["C", "2i", 0.1928, 0.2085, 0.5954], ["C", "2i", 0.236, 0.1446, 0.102], ["C", "2i", 0.2402, 0.8434, 0.6622], ["C", "2i", 0.2463, 0.7168, 0.0668], ["C", "2i", 0.3054, 0.4295, 0.7324], ["C", "2i", 0.3258, 0.1578, 0.5044], ["C", "2i", 0.4215, 0.6144, 0.4238], ["C", "2i", 0.4427, 0.7376, 0.5096], ["C", "2i", 0.4578, 0.7202, 0.1582], ["C", "2i", 0.4781, 0.5712, 0.1783], ["H", "2i", 0.071, 0.0022, 0.2131], ["H", "2i", 0.0331, 0.6565, 0.0799], ["H", "2i", 0.0839, 0.7074, 0.7767], ["H", "2i", 0.0869, 0.6389, 0.5714], ["H", "2i", 0.0892, 0.3807, 0.7508], ["H", "2i", 0.1777, 0.2299, 0.0642], ["H", "2i", 0.1831, 0.2547, 0.3034], ["H", "2i", 0.1936, 0.9579, 0.8675], ["H", "2i", 0.1848, 0.9315, 0.6269], ["H", "2i", 0.2634, 0.0617, 0.0404], ["H", "2i", 0.2279, 0.824, 0.0551], ["H", "2i", 0.2491, 0.0544, 0.4586], ["H", "2i", 0.2681, 0.5105, 0.1949], ["H", "2i", 0.31, 0.5383, 0.7177], ["H", "2i", 0.3111, 0.6666, -0.0062], ["H", "2i", 0.3302, 0.2193, 0.8566], ["H", "2i", 0.4439, 0.1887, 0.1442], ["H", "2i", 0.3926, 0.7771, 0.2286], ["H", "2i", 0.4547, 0.8837, 0.7009], ["H", "2i", 0.4603, 0.4869, 0.8925], ["O", "2i", -0.0187, 0.1526, 0.6374], ["O", "2i", 0.2391, 0.5033, 0.4103], ["N", "2i", 0.25, 0.7272, 0.5806], ["N", "2i", 0.3554, 0.3483, 0.6358]], "relaxed_in": "r²SCAN+rVV10", "starting_structure": "a measured one from the Crystallography Open Database"}, "ground_state": {"method": "r²SCAN+rVV10", "program": "dft", "energy_above_hull_meV_per_atom": 108, "magnetic_order": "none"}, "notes_on_the_results": {"notes": ["By Löwdin's projections, N1's p orbital along the axis of Vzz holds 1.57 electrons, and the two across it 1.24 each on average; N2's p orbital along the axis of Vzz holds 1.56 electrons, and the two across it 1.19 each on average. These counts move charge from anions to cations, so they compare only between sites with like neighbours, and to about 0.03 electron. In our tests such counts followed large changes of a gradient, but not always those of about 10%.", "Where the asymmetry is near 1, Vzz's sign and axis say little.", "The remaining notes are on the crystal's structure and ground state.", "Its volume ends 7% smaller than in the measured structure from which it began. The calculation leaves out thermal and zero-point expansion."]}, "run_times": {"this_property": ["r²SCAN+rVV10 single point with electric field gradients (72 atoms, 72 k-points): 34 s on 16 vCPUs (Intel Xeon).", "r²SCAN+rVV10 single point (72 atoms, 72 k-points): 42 s on 16 vCPUs (Intel Xeon).", "Together these used 20 vCPU-minutes."]}}